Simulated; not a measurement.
{"formula": "Ba3SrAu", "space_group": "Cm", "property": "relaxed structure and formation energy", "method": {"name": "r²SCAN", "program": "dft", "known_error": "On layered and molecular crystals in our tests, it missed measured formation enthalpies by 0.09 eV per atom on average, and without dispersion forces made volumes 4% too large. Its competing phases and elements may have used any of our builds. Put on one zero, their energies agreed within 0.13 meV per atom in nine of ten, but about one magnetic run in fifty ended in another state."}, "notes": ["A learned potential took the relaxation's first steps, and DFT finished it. No distortion of lower symmetry was looked for, except any that an order of spins or orbitals brings, so the crystal may be unstable against one.", "The values with spin–orbit coupling rest on a further run, with no atom moved and the spins started along c. All the others leave it out.", "The hull is built from a list of measured and predicted phases of these elements, in the same method. Most of those were relaxed by a learned potential and then loosely by DFT, which in a few left the potential's cell as it was.", "In our tests the cohesive energies of 22 transition metals missed by 0.4 eV per atom on average, and a compound carries its elements' errors in proportion.", "The states at the Fermi level are averaged over about 0.1 eV.", "A label such as Ba1 counts that element's sites, in the structure's order.", "The formation energy is relative to bcc Ba, fcc Sr (ferromagnetic in r²SCAN, unlike the real metal; the moments lower that metal by about 8 meV per Sr atom) and fcc Au.", "Our list of phases has no other structure of this formula, so none was compared.", "r²SCAN can give a metal moments that are too large, or that the real one lacks, and can choose the wrong order."], "caution": "Some of these results are doubtful; see the notes after them.", "structure": {"cell": {"a": 15.072, "b": 4.393, "c": 16.255, "beta": 108.48}, "sites": [["Ba", "2a", 0, 0, 0], ["Ba", "2a", 0.0112, 0, 0.5967], ["Ba", "2a", 0.2207, 0, 0.4906], ["Ba", "2a", 0.3492, 0, 0.7487], ["Ba", "2a", 0.6434, 0, 0.2335], ["Ba", "2a", 0.6575, 0, 0.8412], ["Sr", "2a", 0.3118, 0, 0.0911], ["Sr", "2a", 0.4355, 0, 0.3412], ["Au", "2a", 0.6879, 0, 0.6416], ["Au", "2a", 0.9629, 0, 0.1974]], "relaxed_in": "r²SCAN", "before_relaxation": {"source": "a calculated one from the Alexandria database", "space_group": "Cm", "cell": {"a": 14.96, "b": 4.418, "c": 16.156, "beta": 109.85}, "sites": [["Ba", "2a", 0, 0, 0], ["Ba", "2a", 0.0034, 0, 0.6006], ["Ba", "2a", 0.214, 0, 0.4872], ["Ba", "2a", 0.3458, 0, 0.7527], ["Ba", "2a", 0.6523, 0, 0.234], ["Ba", "2a", 0.6587, 0, 0.8468], ["Sr", "2a", 0.3168, 0, 0.0912], ["Sr", "2a", 0.4411, 0, 0.3471], ["Au", "2a", 0.6822, 0, 0.639], ["Au", "2a", 0.9699, 0, 0.2038]]}}, "values": {"formation_energy_eV_per_atom": -0.34, "energy_above_hull_meV_per_atom": 17, "cohesive_energy_eV_per_atom": 2.61, "band_gap_eV": 0.0, "states_at_fermi_level_per_eV_per_atom": 0.76, "unenhanced_sommerfeld_coefficient_mJ_per_K2_per_mol_of_atoms": 1.79, "density_g_per_cm3": 4.53, "volume_Å3_per_atom": 51.04, "magnetic_order": "ferromagnetic", "kind_of_order_is_decided_in_this_method": false, "net_moment_μB_per_formula_unit": 0.27, "formation_energy_with_spin_orbit_eV_per_atom": -0.342, "band_gap_with_spin_orbit_eV": 0.0, "dimensions_of_bonding": 2, "is_polar": true, "nearest_neighbours_Å": {"Sr–Au": 3.24, "Ba–Au": 3.33}, "neighbours": {"Ba1": "1 Au at 3.43 Å, 2 Sr at 4.21 Å and 4 Ba (2 at 4.32 and 2 at 4.39 Å)", "Ba2": "2 Au at 3.35 Å (82° apart) and 1 Ba at 4.05 Å", "Ba3": "2 Au at 3.45 Å (79° apart) and 4 Ba (1 at 4.02, 1 at 4.05 and 2 at 4.39 Å)", "Ba4": "2 Au at 3.33 Å (83° apart) and 6 Ba at 4.02 to 4.41 Å", "Ba5": "2 Au at 3.40 Å (81° apart), 1 Sr at 4.05 Å and 4 Ba (2 at 4.32 and 2 at 4.39 Å)", "Ba6": "1 Au at 3.42 Å and 9 Ba at 4.26 to 4.58 Å", "Sr1": "2 Au at 3.24 Å (85° apart), 1 Sr at 3.90 Å and 2 Ba at 4.21 Å", "Sr2": "2 Au at 3.33 Å (83° apart), 1 Sr at 3.90 Å and 1 Ba at 4.05 Å", "Au1": "7 Ba at 3.33 to 3.45 Å", "Au2": "4 Sr (2 at 3.24 and 2 at 3.33 Å) and 3 Ba (2 at 3.40 and 1 at 3.43 Å)"}, "lowest_mixture_of_other_formulas": [{"formula": "Ba3Au", "space_group": "P6_322", "share_of_atoms": 0.514, "formation_energy_eV_per_atom": -0.436, "structure_is_from": "our own calculations"}, {"formula": "Ba13Sr2", "space_group": "P-1", "share_of_atoms": 0.248, "formation_energy_eV_per_atom": -0.022, "structure_is_from": "Alexandria"}, {"formula": "Sr7Au3", "space_group": "P6_3mc", "share_of_atoms": 0.238, "formation_energy_eV_per_atom": -0.537, "structure_is_from": "the Materials Project"}], "energy_above_that_mixture_meV_per_atom": 17}, "notes_on_the_results": {"notes": ["The strongest bonds, judged by their lengths, form layers and chains, and the shortest contact between those is Ba–Sr at 4.46 Å. That joins two of one kind of part, and not parts of different kinds.", "The magnetic order is undecided, since a rougher run with opposed spins, which are slight within the atomic spheres, ended near or below parallel spins and wasn't followed up.", "Its states at the Fermi level have no value with spin–orbit coupling, since the ground state and the further runs with it and without it don't all have the same net moment, which may or may not be the coupling's doing.", "The Ba–Sr contact of 4.46 Å isn't counted as a bond, but is at most 5% longer than the mean of the bonds in the metals Ba and Sr, so the crystal's bonding may well be three-dimensional after all."]}, "run_times": {"relaxation_and_ground_state": ["The learned potential PET-MAD, first guess at the structure, which DFT may not use (10 atoms): 13 s on 4 vCPUs (AMD EPYC).", "r²SCAN single point, 2 runs (10 atoms): 18 s (80 k-points, light settings) and 1.8 min (25 k-points, spin-polarised) on 4 vCPUs (AMD EPYC).", "r²SCAN single point, 9 runs (10 atoms, 80 k-points, spin-polarised, light settings): 33 to 91 s each on 16 vCPUs (AMD EPYC), summing to 9.3 min.", "r²SCAN relaxation, 6 runs (10 atoms): from 29 s (225 k-points, 2 steps) to 4.0 min (108 k-points, spin-polarised, 6 steps) on 16 vCPUs, summing to 13 min.", "r²SCAN single point with band energies (10 atoms, 225 k-points, bands at 155 k-points, spin-polarised): 2.3 min on 16 vCPUs (AMD EPYC).", "r²SCAN single point with density of states (10 atoms, 48 k-points, 384-point k-mesh for the density of states, spin-polarised): 69 s on 16 vCPUs (AMD EPYC).", "r²SCAN+SOC single point with density of states (10 atoms, 48 k-points, 384-point k-mesh for the density of states): 6.9 min on 16 vCPUs (AMD EPYC).", "Together these used 8.9 vCPU-hours."]}}